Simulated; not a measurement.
{"formula": "Sr2NiReO6", "space_group": "I4/m", "property": "orbital make-up of the electronic states", "method": {"name": "r²SCAN+U (U = 2.4 eV on Ni), with Löwdin's projections of the states", "program": "our DFT code", "known_error": "In our tests on eleven compounds of Cr to Ni, VASP's U, which acts on other orbitals than our DFT code's, gave the d states 1 to 9 points more of the valence edge, in one made the lowest empty state another band's, and moved the d states' centre up by up to 0.4 eV and the anion's p down by up to 0.6 in the five where those were compared, while another choice of orbitals often changes a share by 10 to 60% of itself."}, "notes": ["Our DFT code projects the states on free atoms' orbitals, made orthogonal by Löwdin's method, and our own script averages over energy, so counts and shares are approximate.", "A shell's centre is the mean energy of the middle 80% of its filled states, over all its element's atoms, and its marks are the means around their 10% and 90% points. Its count includes its share of the bonds, so a formally empty shell has one too.", "What a shell has below the lowest energy that is counted, as in the 2s bands of N, O and F, is left out, so its count can be short.", "Energies are from the Fermi level, and states are counted down to −12 eV. A shell may have gaps between its marks, so its centre is a mean and needn't be a level. Weight in a distant band can pull a mark far out, and the centre too.", "The U lowers the filled states of the shell that it acts on and raises the empty ones, so these figures depend on its size.", "Densities of states are of both spins, and are converged to about 5%, except beside narrow peaks and in dips. Those at the Fermi level are averaged over about 0.1 eV, so beside a steep edge they take in its tail.", "The rest of the states lies in shells that aren't named, such as most elements' outer s, or in no orbital, as between the atoms. Most metals' empty p shells aren't projected on, so their neighbours' counts and shares take in part of that weight.", "The empty d shell of Sr is projected on for the shares, and not for the counts.", "The d shell of Sr is wide enough to take in part of the neighbours' states, so its weight at the Fermi level can be too high.", "These states are calculated without spin–orbit coupling, which would split Re 5d.", "The remaining notes are on the crystal's structure and ground state.", "The magnetic orders were compared without spin–orbit coupling, which is strong on Re, and can change which is lowest.", "r²SCAN+U can choose the wrong magnetic order, or give one to a crystal that really has none."], "caution": "The crystal's structure or ground state is in some doubt; see the notes after the results.", "structure": {"cell": {"a": 5.515, "c": 8.012}, "sites": [["Sr", "4d", 0, 0.5, 0.25], ["Ni", "2a", 0, 0, 0], ["Re", "2b", 0, 0, 0.5], ["O", "4e", 0, 0, 0.2577], ["O", "8h", 0.2228, 0.2953, 0]], "relaxed_in": "r²SCAN+U (U = 2.4 eV on Ni)", "starting_structure": "a measured one from the Crystallography Open Database"}, "values": {"filled_shells": {"Ni 3d": {"electrons_per_atom": 8.1, "centre_eV": -4.78, "lower_mark_eV": -7.4, "upper_mark_eV": -2.8}, "Re 5d": {"electrons_per_atom": 4.1, "centre_eV": -6.46, "lower_mark_eV": -8.1, "upper_mark_eV": -1.2}, "O 2p": {"electrons_per_atom": 5.1, "centre_eV": -4.74, "lower_mark_eV": -7.5, "upper_mark_eV": -2.8}}, "states_at_the_fermi_level_per_eV_per_atom": 0.39, "mean_states_per_eV_per_atom_in_ranges_from_the_fermi_level": {"−1.5 to 0 eV": 0.066, "−0.3 to 0 eV": 0.31, "0 to 0.3 eV": 0.35, "0 to 1.5 eV": 0.33}, "shares_at_the_fermi_level_percent": {"Re 5d": 54, "O 2p": 37, "Sr 4d": 4, "Ni 3d": 1, "the rest": 4}, "states_at_the_fermi_level_per_eV_per_atom_of_its_element": {"Sr 4d": 0.084, "Ni 3d": 0.032, "Re 5d": 2.14, "O 2p": 0.24}}, "ground_state": {"method": "r²SCAN+U", "program": "our DFT code", "energy_above_hull_meV_per_atom": 8, "magnetic_order": "ferromagnetic", "kind_of_order_is_decided_in_this_method": false}, "notes_on_the_results": {"notes": ["Within 1.5 eV of the Fermi level the density of states, per eV and atom and averaged over about 0.1 eV, is highest (0.53) at +0.95 eV. It stays above half of that from −0.23 to +1.13 eV. Unaveraged, it is under 0.002, as in a gap or a very light band, from about −2.13 to −0.43 eV.", "The remaining notes are on the crystal's structure and ground state.", "The lowest calculated mixture of competing phases rests on the fitted energy of Ni, with which that metal's compounds are usually off by 0.1 eV for each of its atoms, and seldom by over 0.3. Alloys and other metal-rich compounds of Ni are left out in r²SCAN+U, and one of them might lower the mixture.", "The magnetic order is undecided, since the lowest states are too close to rank with confidence.", "The Re ions lie on a symmetry axis and, by a rough count from the net moment, may have their d level partly filled. Uniform strains that split it led to no clearly lower state, but no run started from a Jahn–Teller distortion that alternates from ion to ion. So r²SCAN+U could have missed a gap that needs such a distortion, or an order of the orbitals or charges.", "The electrons with a U may settle in several states, and this is the lowest that a search found in this cell.", "The crystal comes out as a metal with its U, which suits insulators: a U favours moments, and an order of charges or orbitals that would open a gap can be missed."]}, "run_times": {"this_property": ["Our DFT code, r²SCAN+U single point with density of states, 2 runs (10 atoms, 9×9×9 k-mesh, 16×16×16 k-mesh for the density of states, spin-polarised): 49 to 56 s each on 16 vCPUs (AMD EPYC).", "Of these, the runs added for the analysis of the shells (methods run: r²SCAN+U) used 15 vCPU-minutes.", "Of these, the runs added for the analysis of the Fermi level (methods run: r²SCAN+U) used 13 vCPU-minutes.", "A calculation may also rest on runs that weren't added for it."]}}